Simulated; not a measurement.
{"subject": "Diffusion of Ni along the coincidence interface of Rh(111) with Si-terminated 3C-SiC(111)", "series": ["Solutes and the host's own atoms diffusing along the coincidence interface of Rh(111) with Si-terminated 3C-SiC(111), in which the moving element changes", "Diffusion of Ni along interfaces of Rh (fcc), in which the liner or cap changes"], "method": "Plane-wave PAW r²SCAN, at a cutoff of 480 eV, with no spin–orbit coupling, zero-point energy, tunnelling or entropy. The periodic cell has 156 sites and one defect, 9.3 Å from its images. Its size is fixed, as are the atoms at its second interface, 15.2 Å away through the Rh and 10.2 Å on the other side. The perfect crystal's cell has 108 sites, and meshes that are about as dense. A learned potential proposed the defect's forms and the hops between them, some of several atoms at once, from 4.5 Å into the Rh, where heights are negative, to 1.0 Å beyond the interface. The guest wasn't tried on the sites of the SiC or inside that, where it may lie lower. An optimiser of ours then relaxed on r²SCAN's forces the forms that might be lowest, and the forms and saddles of the lowest routes, aiming at 0.03 eV/Å, on 6 k-points and with a Gaussian smearing of 0.25 eV. Hops in which atoms pass from site to site in a ring round the cell were left out. Each relaxed hop was traced from end to end, in steps that move no atom by more than about 1 Å, so a short one may have no points but its ends and its top. No frequencies were calculated. Each energy is a single point on 33 k-points, with a search for lower electronic states, extrapolated from a smearing of 0.15 eV. There the program solves a few k-points and interpolates to the rest, and the search's trials take a coarser mesh. The other methods are such single points on r²SCAN's deciding structures, on 33 k-points, scaled to their own volume of Rh: PBEsol (390 eV, lengths × 0.9943) and RPBE (390 eV, lengths × 1.0142). Lengths, charges and moments are r²SCAN's. A route is a chain of hops that carries Ni on without end, at least partly along the named direction, and its migration barrier is its highest point over that defect's lowest form. A guest and its vacancy or extra atom travel together, within about half the cell's width, so routes on which they part are left out. Each activation energy counts from the lowest state in its own cell, so where the interface binds the mover it can have a higher one than the crystal and still carry more. An activation energy adds the cost of forming that defect from the lowest state of Ni in the same cell, with the host's atoms taken from or given to the perfect crystal.", "known_errors": "In random cases without a gap, a second search, twice as hard and on another potential, changed the easiest direction's value by 0.03 eV on average (2% of the mean value), and by over 0.1 eV in 4 of 32, and the other direction's by 0.02 eV on average (1% of the mean value), and by over 0.1 eV in 3 of 32. In tests, mostly of metals' grain boundaries, a new search in a cell of about twice the area changed the easiest direction's value by 0.15 eV on average (8% of the mean value), and by over 0.1 eV in 7 of 12, and the other direction's by 0.13 eV on average (6% of the mean value), and by over 0.1 eV in 3 of 11. One ordered boundary or interface at 0 K isn't a real one, which is more disordered and has many routes.", "lab_check": "This sort missed its lab check, of activation energies along wires' interfaces. Differences between liners or caps were off by 0.39 eV, or 128% of their measured size. Real liners and caps are often amorphous, and ours are crystals.", "clean_interface": {"method": "r²SCAN", "surface_cells_of_wire_and_partner": [4, 3], "angle_between_their_shortest_lattice_vectors_deg": 30.0, "wire_strain_percent": 0, "partner_principal_strains_percent": [0.7, 0.7], "wire_thickness_A": 15.2, "partner_thickness_A": 10.2, "wire_atoms_in_a_full_layer": 12, "wire_atoms_added_at_the_interface": 0, "wires_outer_layers": [{"atoms": 12, "spacing_from_the_partners_first_layer_A": 2.18}], "pairs_across_the_interface": {"Rh-C": {"shortest_A": 2.6, "within_2.62_A": {"pairs_per_nm2": 4.0, "mean_A": 2.6}}, "Rh-Si": {"shortest_A": 2.37, "within_3.04_A": {"pairs_per_nm2": 24.0, "mean_A": 2.56}}}, "work_of_separation_J_m2": 4.39, "work_of_parting_one_layer_within_the_wire_J_m2": 3.78, "found_by": "learned potentials' searches over translations and the number of the wire's atoms, with the lowest forms relaxed in r²SCAN. The orientation and termination were chosen, and the interface was kept sharp."}, "in_the_perfect_crystal": [{"defect": "Ni on a site", "searched": {"PET-MAD": {"starts": 5, "forms": 1}, "r²SCAN": {"forms": 1}}, "forms": [{"form": "A", "Ni": {"neighbours_A": {"Rh": [2.67, 2.67, 2.67, 2.67, 2.67, 2.67, 2.67, 2.67, 2.67, 2.67, 2.67, 2.67]}, "next_atom_beyond_those_A": 3.79, "Voronoi_volume_A3": 13.4, "from_the_nearest_Rh_site_A": 0.0, "Bader_charge_e": 0.26, "moment_muB": 0.87}, "over_the_lowest_form_eV": {"r²SCAN": 0.0}}], "lowest_form_over_the_lowest_state_of_Ni_here_eV": {"r²SCAN": 0.0, "PBEsol": 0.0, "RPBE": 0.0}}, {"defect": "Ni in place of Rh, with one Rh vacancy", "searched": {"PET-MAD": {"starts": 20, "forms": 4, "paths": 9}, "r²SCAN": {"forms": 4, "paths": 2}}, "forms": [{"form": "A", "Ni": {"neighbours_A": {"Rh": [2.66, 2.66, 2.66, 2.67, 2.67, 2.67, 2.67, 2.67, 2.67, 2.67, 2.69, 2.69]}, "next_atom_beyond_those_A": 3.79, "Voronoi_volume_A3": 13.5, "from_the_nearest_Rh_site_A": 0.0, "Bader_charge_e": 0.25, "moment_muB": 0.81}, "emptiest_Rh_site_before_it_was_emptied": {"neighbours_A": {"Rh": [2.69, 2.69, 2.69, 2.69, 2.69, 2.69, 2.69, 2.69, 2.69, 2.69, 2.69, 2.69]}, "next_atom_beyond_those_A": 3.8, "Voronoi_volume_A3": 13.7}, "nearest_atom_to_that_site_now_A": 2.64, "Ni_to_that_A": 4.65, "over_the_lowest_form_eV": {"r²SCAN": 0.0}}, {"form": "B", "Ni": {"neighbours_A": {"Rh": [2.66, 2.66, 2.66, 2.66, 2.67, 2.67, 2.67, 2.67, 2.67, 2.67, 2.69, 2.69]}, "next_atom_beyond_those_A": 3.79, "Voronoi_volume_A3": 13.5, "from_the_nearest_Rh_site_A": 0.01, "Bader_charge_e": 0.28, "moment_muB": 0.91}, "emptiest_Rh_site_before_it_was_emptied": {"neighbours_A": {"Rh": [2.69, 2.69, 2.69, 2.69, 2.69, 2.69, 2.69, 2.69, 2.69, 2.69, 2.69, 2.69]}, "next_atom_beyond_those_A": 3.8, "Voronoi_volume_A3": 13.7}, "nearest_atom_to_that_site_now_A": 2.64, "Ni_to_that_A": 5.36, "over_the_lowest_form_eV": {"r²SCAN": 0.01}}, {"form": "C", "Ni": {"neighbours_A": {"Rh": [2.63, 2.63, 2.63, 2.63, 2.65, 2.65, 2.68, 2.68, 2.68, 2.68, 2.71]}, "next_atom_beyond_those_A": 3.74, "Voronoi_volume_A3": 14.3, "from_the_nearest_Rh_site_A": 0.03, "Bader_charge_e": 0.25, "moment_muB": 0.79}, "emptiest_Rh_site_before_it_was_emptied": {"neighbours_A": {"Rh": [2.69, 2.69, 2.69, 2.69, 2.69, 2.69, 2.69, 2.69, 2.69, 2.69, 2.69, 2.69]}, "next_atom_beyond_those_A": 3.8, "Voronoi_volume_A3": 13.7}, "nearest_atom_to_that_site_now_A": 2.63, "Ni_to_that_A": 2.65, "over_the_lowest_form_eV": {"r²SCAN": 0.05}}], "lowest_form_over_the_lowest_state_of_Ni_here_eV": {"r²SCAN": 1.8, "PBEsol": 2.03, "RPBE": 1.68}, "main_hops": [{"hop": 1, "between_forms": ["C", "C"], "atoms_that_move_A": [["Ni", 2.62]], "Ni_at_the_top": {"neighbours_A": {"Rh": [2.41, 2.41, 2.41, 2.41, 2.91, 2.91, 2.91, 2.91]}, "next_atom_beyond_those_A": 3.53, "Voronoi_volume_A3": 16.7, "Bader_charge_e": 0.37, "moment_muB": 1.08}, "top_over_its_two_ends_eV": {"r²SCAN": [1.12, 1.12]}, "top_over_the_lowest_form_eV": {"r²SCAN": 1.16}}, {"hop": 2, "between_forms": ["C", "C"], "atoms_that_move_A": [["Rh", 2.58]], "Rh_at_the_top": {"neighbours_A": {"Ni": [2.38], "Rh": [2.44, 2.47, 2.54, 2.78, 2.78, 3.04, 3.04]}, "next_atom_beyond_those_A": 3.4, "Voronoi_volume_A3": 17.1, "Bader_charge_e": 0.05, "moment_muB": 0.38}, "top_over_its_two_ends_eV": {"r²SCAN": [1.59, 1.59]}, "top_over_the_lowest_form_eV": {"r²SCAN": 1.63}}], "lowest_route_in_any_direction": {"hops_in_a_repeat": 4, "repeat_A": 2.69, "highest_hop": 2, "migration_barrier_eV": {"r²SCAN": 1.63, "PBEsol": 1.74, "RPBE": 1.52}}}, {"defect": "Ni as an interstitial, or on a site beside an interstitial Rh atom", "not_calculated": "The learned potential put this defect's forms, and any routes that it found, over 1 eV above another's."}], "at_the_interface": [{"defect": "Ni on a site", "searched": {"PET-MAD": {"starts": 20, "forms": 4}, "r²SCAN": {"forms": 4}}, "forms": [{"form": "A", "Ni": {"height_A": -3.34, "neighbours_A": {"Rh": [2.63, 2.63, 2.63, 2.65, 2.66, 2.66, 2.67, 2.67, 2.67, 2.68, 2.68, 2.68]}, "next_atom_beyond_those_A": 3.75, "Voronoi_volume_A3": 13.3, "from_the_nearest_Rh_site_A": 0.02, "Bader_charge_e": 0.26, "moment_muB": 0.86}, "over_the_lowest_form_eV": {"r²SCAN": 0.0}}, {"form": "B", "Ni": {"height_A": -1.09, "neighbours_A": {"Rh": [2.62, 2.62, 2.62, 2.69, 2.69, 2.69, 2.7, 2.7, 2.7], "C": [2.74], "Si": [2.84, 2.85, 2.85]}, "next_atom_beyond_those_A": 3.82, "Voronoi_volume_A3": 13.9, "from_the_nearest_Rh_site_A": 0.12, "Bader_charge_e": 0.28, "moment_muB": 0.89}, "over_the_lowest_form_eV": {"r²SCAN": 0.01}}, {"form": "C", "Ni": {"height_A": -3.3, "neighbours_A": {"Rh": [2.62, 2.64, 2.64, 2.65, 2.65, 2.66, 2.66, 2.67, 2.68, 2.7, 2.7, 2.76]}, "next_atom_beyond_those_A": 3.77, "Voronoi_volume_A3": 13.4, "from_the_nearest_Rh_site_A": 0.01, "Bader_charge_e": 0.28, "moment_muB": 0.92}, "over_the_lowest_form_eV": {"r²SCAN": 0.04}}], "lowest_form_over_the_lowest_state_of_Ni_here_eV": {"r²SCAN": 0.0, "PBEsol": 0.0, "RPBE": 0.0}}, {"defect": "Ni in place of Rh, with one Rh vacancy", "searched": {"PET-MAD": {"starts": 96, "forms": 64, "paths": 230}, "r²SCAN": {"forms": 13, "paths": 6, "further_tops_looked_at": 14}}, "forms": [{"form": "A", "Ni": {"height_A": -1.15, "neighbours_A": {"Si": [2.36], "Rh": [2.6, 2.6, 2.6, 2.65, 2.68, 2.69, 2.69, 2.7, 2.71]}, "next_atom_beyond_those_A": 3.27, "Voronoi_volume_A3": 13.8, "from_the_nearest_Rh_site_A": 0.03, "Bader_charge_e": 0.01, "moment_muB": 0.0}, "emptiest_Rh_site_before_it_was_emptied": {"height_A": -0.96, "neighbours_A": {"C": [2.6], "Rh": [2.67, 2.67, 2.67, 2.71, 2.71, 2.71, 2.79, 2.79, 2.79], "Si": [2.76, 2.76, 2.76]}, "next_atom_beyond_those_A": 3.9, "Voronoi_volume_A3": 14.1}, "nearest_atom_to_that_site_now_A": 2.6, "Ni_to_that_A": 4.65, "over_the_lowest_form_eV": {"r²SCAN": 0.0}}, {"form": "B", "Ni": {"height_A": -3.29, "neighbours_A": {"Rh": [2.61, 2.64, 2.64, 2.66, 2.66, 2.66, 2.67, 2.68, 2.68, 2.69, 2.71, 2.8]}, "next_atom_beyond_those_A": 3.77, "Voronoi_volume_A3": 13.5, "from_the_nearest_Rh_site_A": 0.01, "Bader_charge_e": 0.27, "moment_muB": 0.86}, "emptiest_Rh_site_before_it_was_emptied": {"height_A": -0.96, "neighbours_A": {"C": [2.6], "Rh": [2.67, 2.67, 2.67, 2.71, 2.71, 2.71, 2.79, 2.79, 2.79], "Si": [2.76, 2.76, 2.76]}, "next_atom_beyond_those_A": 3.9, "Voronoi_volume_A3": 14.1}, "nearest_atom_to_that_site_now_A": 2.61, "Ni_to_that_A": 4.74, "over_the_lowest_form_eV": {"r²SCAN": 0.02}}, {"form": "C", "Ni": {"height_A": -3.33, "neighbours_A": {"Rh": [2.63, 2.63, 2.64, 2.64, 2.65, 2.65, 2.65, 2.66, 2.66, 2.68, 2.68, 2.69]}, "next_atom_beyond_those_A": 3.76, "Voronoi_volume_A3": 13.3, "from_the_nearest_Rh_site_A": 0.02, "Bader_charge_e": 0.24, "moment_muB": 0.77}, "emptiest_Rh_site_before_it_was_emptied": {"height_A": -0.96, "neighbours_A": {"C": [2.6], "Rh": [2.67, 2.67, 2.67, 2.71, 2.71, 2.71, 2.79, 2.79, 2.79], "Si": [2.76, 2.76, 2.76]}, "next_atom_beyond_those_A": 3.9, "Voronoi_volume_A3": 14.1}, "nearest_atom_to_that_site_now_A": 2.6, "Ni_to_that_A": 3.89, "over_the_lowest_form_eV": {"r²SCAN": 0.02}}, {"form": "D", "Ni": {"height_A": -1.16, "neighbours_A": {"Si": [2.36], "Rh": [2.59, 2.61, 2.62, 2.62, 2.64, 2.65, 2.67, 2.68]}, "next_atom_beyond_those_A": 3.27, "Voronoi_volume_A3": 14.7, "from_the_nearest_Rh_site_A": 0.03, "Bader_charge_e": 0.01, "moment_muB": -0.0}, "emptiest_Rh_site_before_it_was_emptied": {"height_A": -0.96, "neighbours_A": {"C": [2.6], "Rh": [2.67, 2.67, 2.67, 2.71, 2.71, 2.71, 2.79, 2.79, 2.79], "Si": [2.76, 2.76, 2.76]}, "next_atom_beyond_those_A": 3.9, "Voronoi_volume_A3": 14.1}, "nearest_atom_to_that_site_now_A": 2.59, "Ni_to_that_A": 2.7, "over_the_lowest_form_eV": {"r²SCAN": 0.1}}, {"form": "E", "Ni": {"height_A": -1.06, "neighbours_A": {"Rh": [2.62, 2.63, 2.64, 2.68, 2.69, 2.7, 2.7, 2.71], "C": [2.69], "Si": [2.78, 2.82, 2.83]}, "next_atom_beyond_those_A": 3.81, "Voronoi_volume_A3": 15.1, "from_the_nearest_Rh_site_A": 0.11, "Bader_charge_e": 0.29, "moment_muB": 0.95}, "emptiest_Rh_site_before_it_was_emptied": {"height_A": -1.13, "neighbours_A": {"Si": [2.37], "Rh": [2.65, 2.67, 2.68, 2.68, 2.68, 2.69, 2.69, 2.69, 2.71]}, "next_atom_beyond_those_A": 3.26, "Voronoi_volume_A3": 14.1}, "nearest_atom_to_that_site_now_A": 2.39, "Ni_to_that_A": 2.76, "over_the_lowest_form_eV": {"r²SCAN": 0.25}}], "lowest_form_over_the_lowest_state_of_Ni_here_eV": {"r²SCAN": 1.46, "PBEsol": 1.61, "RPBE": 1.34}, "main_hops": [{"hop": 1, "between_forms": ["D", "one that isn't listed"], "atoms_that_move_A": [["Rh", 2.35]], "Rh_at_the_top": {"height_A": -1.16, "neighbours_A": {"Si": [2.32], "Ni": [2.33], "Rh": [2.51, 2.6, 2.76, 2.81]}, "next_atom_beyond_those_A": 3.22, "Voronoi_volume_A3": 17.4, "Bader_charge_e": -0.41, "moment_muB": 0.67}, "top_over_the_lowest_form_eV": {"r²SCAN": 1.33}}, {"hop": 2, "between_forms": ["D", "E"], "atoms_that_move_A": [["Ni", 2.75]], "Ni_at_the_top": {"height_A": -1.11, "neighbours_A": {"Rh": [2.35, 2.42, 2.42]}, "next_atom_beyond_those_A": 2.67, "Voronoi_volume_A3": 17.4, "Bader_charge_e": 0.32, "moment_muB": 1.11}, "top_over_its_two_ends_eV": {"r²SCAN": [1.28, 1.13]}, "top_over_the_lowest_form_eV": {"r²SCAN": 1.38}}, {"hop": 3, "between_forms": ["E", "one that isn't listed"], "atoms_that_move_A": [["Rh", 2.59]], "Rh_at_the_top": {"height_A": -0.76, "neighbours_A": {"Si": [2.25, 2.75], "C": [2.47], "Ni": [2.49], "Rh": [2.51, 2.66]}, "next_atom_beyond_those_A": 2.96, "Voronoi_volume_A3": 16.8, "Bader_charge_e": -0.42, "moment_muB": 0.18}, "top_over_the_lowest_form_eV": {"r²SCAN": 1.4}}], "lowest_route_along_[-101]": {"hops_in_a_repeat": 8, "repeat_A": {"[-101]": 2.69, "[1-21]": 4.65}, "highest_hop": 3, "migration_barrier_eV": {"r²SCAN": 1.4, "PBEsol": 1.56, "RPBE": 1.37}}, "lowest_route_along_[1-21]": {"hops_in_a_repeat": 8, "repeat_A": {"[-101]": 2.69, "[1-21]": 4.65}, "highest_hop": 3, "migration_barrier_eV": {"r²SCAN": 1.4, "PBEsol": 1.56, "RPBE": 1.37}}}, {"defect": "Ni as an interstitial, or on a site beside an interstitial Rh atom", "searched": {"PET-MAD": {"starts": 119, "forms": 29, "paths": 646}, "r²SCAN": {"forms": 6, "paths": 7, "further_tops_looked_at": 15}}, "forms": [{"form": "A", "Ni": {"height_A": 0.76, "neighbours_A": {"C": [1.98, 2.02, 2.35], "Si": [2.05, 2.16, 2.2], "Rh": [2.41, 2.49]}, "next_atom_beyond_those_A": 2.68, "Voronoi_volume_A3": 9.5, "from_the_nearest_Rh_site_A": 2.22, "Bader_charge_e": -0.18, "moment_muB": -0.0}, "host_atoms_well_off_their_sites": 1, "over_the_lowest_form_eV": {"r²SCAN": 0.0}}, {"form": "B", "Ni": {"height_A": 0.75, "neighbours_A": {"C": [1.99, 2.02, 2.34], "Si": [2.06, 2.16, 2.2], "Rh": [2.41, 2.49]}, "next_atom_beyond_those_A": 2.66, "Voronoi_volume_A3": 9.5, "from_the_nearest_Rh_site_A": 2.21, "Bader_charge_e": -0.17, "moment_muB": -0.0}, "host_atoms_well_off_their_sites": 1, "over_the_lowest_form_eV": {"r²SCAN": 0.03}}, {"form": "C", "Ni": {"height_A": 0.23, "neighbours_A": {"C": [1.78], "Si": [2.14, 2.21, 2.22], "Rh": [2.24, 2.32, 2.4]}, "next_atom_beyond_those_A": 3.16, "Voronoi_volume_A3": 10.4, "from_the_nearest_Rh_site_A": 1.9, "Bader_charge_e": -0.39, "moment_muB": 0.17}, "over_the_lowest_form_eV": {"r²SCAN": 0.53}}], "lowest_form_over_the_lowest_state_of_Ni_here_eV": {"r²SCAN": 2.44, "PBEsol": 2.36, "RPBE": 2.2}, "main_hops": [{"hop": 1, "between_forms": ["C", "A"], "atoms_that_move_A": [["Ni", 1.57]], "Ni_at_the_top": {"height_A": 0.46, "neighbours_A": {"C": [1.81], "Si": [2.04, 2.17], "Rh": [2.3, 2.32]}, "next_atom_beyond_those_A": 2.59, "Voronoi_volume_A3": 10.6, "Bader_charge_e": -0.26, "moment_muB": -0.0}, "top_over_its_two_ends_eV": {"r²SCAN": [0.46, 0.98]}, "top_over_the_lowest_form_eV": {"r²SCAN": 0.98}}, {"hop": 2, "between_forms": ["one that isn't listed", "B"], "atoms_that_move_A": [["Ni", 1.54]], "Ni_at_the_top": {"height_A": 0.42, "neighbours_A": {"C": [1.82], "Si": [2.05, 2.17], "Rh": [2.29, 2.31]}, "next_atom_beyond_those_A": 2.62, "Voronoi_volume_A3": 10.5, "Bader_charge_e": -0.28, "moment_muB": 0.0}, "top_over_the_lowest_form_eV": {"r²SCAN": 1.0}}], "lowest_route_along_[-101]": {"hops_in_a_repeat": 8, "repeat_A": {"[-101]": 2.69, "[1-21]": 4.65}, "highest_hop": 2, "migration_barrier_eV": {"r²SCAN": 1.0, "PBEsol": 1.1, "RPBE": 0.85}}, "lowest_route_along_[1-21]": {"hops_in_a_repeat": 8, "repeat_A": {"[-101]": 2.69, "[1-21]": 4.65}, "highest_hop": 2, "migration_barrier_eV": {"r²SCAN": 1.0, "PBEsol": 1.1, "RPBE": 0.85}}}], "result": {"in the perfect crystal": {"carried_in_r²SCAN_by": "Ni in place of Rh, with one Rh vacancy", "activation_energy_eV": {"r²SCAN": 3.43, "PBEsol": 3.77, "RPBE": 3.19}}, "along [-101]": {"carried_in_r²SCAN_by": "Ni in place of Rh, with one Rh vacancy", "activation_energy_eV": {"r²SCAN": 2.86, "PBEsol": 3.18, "RPBE": 2.71}}, "along [1-21]": {"carried_in_r²SCAN_by": "Ni in place of Rh, with one Rh vacancy", "activation_energy_eV": {"r²SCAN": 2.86, "PBEsol": 3.18, "RPBE": 2.71}}, "segregation_energy_eV_negative_if_bound": {"r²SCAN": -0.11, "PBEsol": -0.1, "RPBE": -0.09}, "easiest_top_over_the_lowest_state_in_the_perfect_crystal_eV": {"r²SCAN": 2.76, "PBEsol": 3.08, "RPBE": 2.62}, "easiest_direction_less_the_perfect_crystal_eV": {"r²SCAN": -0.57, "PBEsol": -0.59, "RPBE": -0.48}, "agreement": "The methods agree on the sign. In r²SCAN, PBEsol and RPBE the activation energy is lower along the interface. They span 0.11 eV, or 19% of the largest.", "with_the_segregation_energy_counted": {"about": "That difference plus the segregation energy is the change in the activation energy of the flux of Ni, while it's dilute and in equilibrium with the perfect crystal. A strongly bound one soon fills its sites, and then gains less.", "easiest_direction_less_the_perfect_crystal_eV": {"r²SCAN": -0.68, "PBEsol": -0.69, "RPBE": -0.57}, "agreement": "The methods agree on the sign. In r²SCAN, PBEsol and RPBE that flux has a lower activation energy along the interface. They span 0.12 eV, or 17% of the largest."}, "log10_rates": {"about": "The common logarithm of (kT/h) exp(−E/kT), per second, with that activation energy as E. The prefactor is assumed, and entropies and correlation are left out, so it may be off by a few powers of ten.", "at_100_C": {"easiest direction": {"r²SCAN": -25.7, "PBEsol": -30.1, "RPBE": -23.7, "spread": 6.4}, "perfect crystal": {"r²SCAN": -33.4, "PBEsol": -38.0, "RPBE": -30.2, "spread": 7.8}}, "at_400_C": {"easiest direction": {"r²SCAN": -8.3, "PBEsol": -10.7, "RPBE": -7.1, "spread": 3.6}, "perfect crystal": {"r²SCAN": -12.5, "PBEsol": -15.1, "RPBE": -10.7, "spread": 4.4}}}}, "structures": {"of": "Ni in place of Rh, with one Rh vacancy, at the interface, relaxed in r²SCAN", "cell_A": [[8.0618, 4.6545, 0.0], [-8.0618, 4.6545, 0.0], [0.0, 0.0, 25.4217]], "interface_at_z_A": 12.71, "symbols": "Si Si Si C C C Si Si Si C C C Si Si Si C C C Rh Rh Rh Rh Rh Rh Rh Rh Rh Rh Rh Rh Si Si Si C C C Si Si Si C C C Si Si Si C C C Si Si Si C C C Si Si Si C C C Si Si Si C C C Si Si Si C C C Si Si Si C C C Si Si Si C C C Rh Rh Rh Rh Rh Rh Rh Rh Rh Rh Rh Rh Rh Rh Rh Rh Rh Rh Rh Rh Rh Rh Rh Rh Rh Rh Rh Rh Rh Rh Rh Rh Rh Rh Rh Rh Rh Rh Rh Rh Rh Rh Rh Rh Rh Rh Rh Rh Rh Rh Rh Rh Rh Rh Rh Rh Rh Rh Rh Rh Rh Rh Rh Rh Rh Rh Rh Rh Rh Rh Ni", "lowest_form_A": [[2.69, 1.55, 21.38], [2.68, 4.65, 21.38], [-0.0, 3.11, 21.38], [3.58, 3.1, 22.02], [0.89, 1.55, 22.0], [0.89, 4.65, 21.87], [-0.0, 6.2, 21.38], [-0.01, 9.3, 21.38], [-2.69, 7.76, 21.38], [0.89, 7.76, 22.02], [-1.8, 6.2, 22.0], [-1.8, 9.31, 21.87], [5.37, 6.2, 21.38], [5.37, 9.3, 21.38], [2.68, 7.76, 21.38], [6.27, 7.76, 22.02], [3.58, 6.2, 22.0], [3.58, 9.31, 21.87], [0.89, 4.65, 23.93], [2.23, 2.31, 23.86], [-0.44, 2.33, 23.86], [0.88, 0.01, 23.86], [-1.8, 9.31, 23.93], [-0.46, 6.97, 23.86], [-3.12, 6.98, 23.86], [-1.8, 4.66, 23.86], [3.58, 9.31, 23.93], [4.92, 6.97, 23.86], [2.25, 6.98, 23.86], [3.57, 4.66, 23.86], [2.66, 1.59, 13.76], [-2.63, 4.65, 13.81], [-0.04, 3.05, 13.8], [3.58, 3.1, 14.47], [0.9, 1.55, 14.47], [0.89, 4.66, 14.33], [0.89, 4.65, 16.31], [3.58, 3.1, 16.35], [0.9, 1.55, 16.35], [4.47, 1.54, 16.96], [-0.89, 4.65, 16.96], [1.78, 3.11, 16.95], [1.78, 3.11, 18.85], [4.47, 1.54, 18.86], [-0.89, 4.65, 18.86], [-2.68, 4.65, 19.47], [-0.01, 3.09, 19.47], [2.68, 1.56, 19.47], [-0.04, 6.26, 13.8], [-5.32, 9.31, 13.8], [-2.7, 7.73, 13.78], [0.89, 7.76, 14.5], [-1.8, 6.21, 14.5], [-1.8, 9.31, 14.36], [-1.79, 9.31, 16.3], [0.89, 7.76, 16.36], [-1.79, 6.21, 16.36], [1.78, 6.19, 16.96], [-3.58, 9.3, 16.96], [-0.9, 7.77, 16.97], [-0.9, 7.76, 18.86], [1.78, 6.2, 18.86], [-3.58, 9.31, 18.85], [-5.36, 9.31, 19.47], [-2.7, 7.74, 19.47], [-0.01, 6.22, 19.47], [5.35, 6.23, 13.78], [0.03, 9.31, 13.78], [2.66, 7.7, 13.81], [6.27, 7.75, 14.5], [3.58, 6.2, 14.5], [3.58, 9.3, 14.34], [3.58, 9.31, 16.31], [6.27, 7.75, 16.36], [3.58, 6.2, 16.36], [7.16, 6.19, 16.96], [1.8, 9.31, 16.96], [4.47, 7.77, 16.96], [4.47, 7.76, 18.86], [7.16, 6.2, 18.85], [1.8, 9.31, 18.86], [0.01, 9.31, 19.47], [2.68, 7.74, 19.47], [5.36, 6.22, 19.47], [2.25, 3.88, 0.66], [3.57, 1.56, 0.66], [0.89, 1.55, 0.6], [-0.46, 3.87, 0.66], [3.58, 3.1, 2.86], [4.92, 0.78, 2.84], [2.23, 0.78, 2.84], [0.89, 3.1, 2.84], [-0.46, 2.33, 5.04], [-1.79, 4.66, 5.05], [0.89, 4.66, 5.05], [2.23, 2.33, 5.05], [0.89, 1.56, 7.25], [-0.45, 3.89, 7.25], [2.23, 3.88, 7.24], [3.59, 1.55, 7.24], [2.26, 0.8, 9.46], [0.9, 3.12, 9.47], [3.57, 3.11, 9.41], [4.91, 0.77, 9.44], [0.9, 4.64, 11.81], [-0.46, 2.31, 11.58], [-1.84, 4.66, 11.59], [-0.44, 8.53, 0.66], [0.89, 6.22, 0.66], [-1.8, 6.21, 0.6], [-3.15, 8.52, 0.66], [0.89, 7.76, 2.86], [2.24, 5.44, 2.84], [-0.46, 5.43, 2.84], [-1.8, 7.76, 2.83], [-3.14, 6.98, 5.04], [-4.49, 9.32, 5.04], [-1.8, 9.31, 5.04], [-0.46, 6.99, 5.04], [-1.8, 6.21, 7.25], [-3.14, 8.54, 7.23], [-0.46, 8.53, 7.23], [0.89, 6.21, 7.24], [-0.44, 5.43, 9.45], [-1.81, 7.79, 9.43], [0.88, 7.77, 9.41], [2.22, 5.42, 9.45], [-0.46, 7.0, 11.59], [-3.13, 7.07, 11.58], [-4.48, 9.3, 11.58], [4.94, 8.53, 0.66], [6.26, 6.22, 0.66], [3.58, 6.21, 0.6], [2.22, 8.52, 0.66], [6.26, 7.76, 2.86], [7.61, 5.43, 2.83], [4.92, 5.43, 2.83], [3.58, 7.76, 2.83], [2.24, 6.98, 5.05], [0.89, 9.32, 5.04], [3.58, 9.31, 5.04], [4.92, 6.99, 5.04], [3.58, 6.21, 7.25], [2.23, 8.55, 7.24], [4.91, 8.53, 7.24], [6.27, 6.21, 7.23], [4.95, 5.43, 9.43], [3.56, 7.78, 9.44], [6.26, 7.76, 9.41], [7.59, 5.42, 9.42], [3.53, 9.4, 11.84], [4.96, 6.93, 11.58], [2.24, 7.02, 11.59], [0.8, 9.33, 11.57], [2.23, 2.32, 11.56]], "top_of_the_easiest_route_A": [[2.69, 1.55, 21.38], [2.68, 4.65, 21.38], [-0.0, 3.11, 21.38], [3.58, 3.1, 22.02], [0.89, 1.55, 22.0], [0.89, 4.65, 21.87], [0.0, 6.2, 21.38], [-0.01, 9.3, 21.38], [-2.69, 7.76, 21.38], [0.89, 7.76, 22.02], [-1.8, 6.2, 22.0], [-1.8, 9.31, 21.87], [5.37, 6.2, 21.38], [5.37, 9.3, 21.38], [2.68, 7.76, 21.38], [6.27, 7.76, 22.02], [3.58, 6.2, 22.0], [3.58, 9.31, 21.87], [0.89, 4.65, 23.93], [2.23, 2.31, 23.86], [-0.44, 2.33, 23.86], [0.88, 0.01, 23.86], [-1.8, 9.31, 23.93], [-0.46, 6.97, 23.86], [-3.12, 6.98, 23.86], [-1.8, 4.66, 23.86], [3.58, 9.31, 23.93], [4.92, 6.97, 23.86], [2.25, 6.98, 23.86], [3.57, 4.66, 23.86], [2.66, 1.61, 13.69], [-2.63, 4.7, 13.81], [-0.05, 3.15, 13.78], [3.55, 3.18, 14.32], [0.9, 1.62, 14.42], [0.83, 4.73, 14.44], [0.86, 4.7, 16.34], [3.54, 3.16, 16.28], [0.89, 1.6, 16.32], [4.44, 1.6, 16.92], [-0.92, 4.7, 16.98], [1.77, 3.15, 16.94], [1.78, 3.13, 18.84], [4.45, 1.58, 18.84], [-0.91, 4.68, 18.86], [-2.69, 4.68, 19.47], [-0.02, 3.11, 19.46], [2.67, 1.58, 19.47], [-0.05, 6.3, 13.82], [-5.46, 9.49, 13.83], [-2.7, 7.76, 13.75], [0.88, 7.82, 14.5], [-1.82, 6.26, 14.5], [-1.8, 9.36, 14.34], [-1.8, 9.34, 16.3], [0.88, 7.8, 16.36], [-1.81, 6.25, 16.36], [1.77, 6.24, 16.98], [-3.59, 9.34, 16.92], [-0.92, 7.8, 16.96], [-0.91, 7.79, 18.86], [1.78, 6.22, 18.86], [-3.59, 9.32, 18.84], [-5.37, 9.33, 19.46], [-2.71, 7.76, 19.46], [-0.02, 6.24, 19.48], [5.34, 6.3, 13.81], [0.04, 9.36, 13.78], [2.63, 7.77, 13.78], [6.26, 7.8, 14.51], [3.57, 6.28, 14.5], [3.58, 9.35, 14.33], [3.56, 9.35, 16.29], [6.26, 7.8, 16.37], [3.56, 6.26, 16.36], [7.16, 6.23, 16.94], [1.79, 9.35, 16.95], [4.46, 7.81, 16.96], [4.46, 7.79, 18.86], [7.16, 6.22, 18.85], [1.79, 9.34, 18.85], [0.0, 9.33, 19.47], [2.67, 7.77, 19.47], [5.36, 6.23, 19.46], [2.26, 3.85, 0.66], [3.58, 1.54, 0.67], [0.9, 1.53, 0.6], [-0.45, 3.85, 0.67], [3.59, 3.06, 2.87], [4.94, 0.74, 2.84], [2.25, 0.74, 2.84], [0.91, 3.06, 2.84], [-0.43, 2.26, 5.06], [-1.77, 4.59, 5.06], [0.92, 4.59, 5.05], [2.26, 2.27, 5.06], [0.93, 1.47, 7.27], [-0.41, 3.8, 7.25], [2.27, 3.79, 7.26], [3.61, 1.47, 7.26], [2.3, 0.7, 9.51], [0.96, 3.01, 9.49], [3.62, 3.0, 9.44], [4.93, 0.65, 9.44], [-0.4, 2.29, 11.6], [-1.8, 4.54, 11.6], [-0.43, 8.51, 0.67], [0.9, 6.2, 0.67], [-1.79, 6.18, 0.6], [-3.14, 8.5, 0.67], [0.91, 7.71, 2.87], [2.25, 5.39, 2.84], [-0.44, 5.39, 2.84], [-1.78, 7.71, 2.84], [-3.12, 6.92, 5.05], [-4.46, 9.25, 5.06], [-1.77, 9.25, 5.06], [-0.43, 6.92, 5.06], [-1.77, 6.13, 7.26], [-3.11, 8.47, 7.25], [-0.42, 8.45, 7.25], [0.94, 6.12, 7.24], [-0.41, 5.34, 9.41], [-1.75, 7.7, 9.44], [0.95, 7.64, 9.41], [2.29, 5.28, 9.49], [-1.79, 9.22, 11.77], [-0.38, 6.85, 11.59], [-2.99, 6.85, 11.55], [-4.97, 8.35, 11.95], [4.95, 8.51, 0.67], [6.27, 6.2, 0.67], [3.59, 6.18, 0.6], [2.24, 8.5, 0.67], [6.28, 7.71, 2.88], [7.63, 5.39, 2.84], [4.94, 5.39, 2.84], [3.6, 7.72, 2.84], [2.26, 6.93, 5.06], [0.92, 9.26, 5.05], [3.6, 9.25, 5.06], [4.94, 6.92, 5.05], [3.61, 6.12, 7.28], [2.26, 8.47, 7.25], [4.95, 8.44, 7.25], [6.3, 6.12, 7.26], [4.96, 5.33, 9.48], [3.59, 7.67, 9.47], [6.32, 7.67, 9.4], [7.66, 5.34, 9.46], [3.5, 9.38, 11.93], [4.97, 6.9, 11.58], [2.28, 6.84, 11.63], [0.88, 9.19, 11.59], [0.8, 4.58, 11.56]]}, "run_times": ["search for forms and paths on the learned potential PET-MAD, 27 runs (107 to 157 atoms): 2 to 3,281 s each on 8 vCPUs (AMD EPYC, Intel Xeon).", "search for forms and paths on the learned potential PET-MAD, 2 runs (155 to 157 atoms): 1,317 to 3,521 s each on 16 vCPUs (AMD EPYC, Intel Xeon).", "force constants on the learned potential PET-MAD, from which DFT's optimiser starts, 23 runs (155 to 157 atoms): 40 to 158 s each on 8 vCPUs (AMD EPYC, Intel Xeon).", "r²SCAN relaxations of forms, paths and saddles in the DFT code, 32 runs (155 to 157 atoms): 15 to 310 s each on one H100.", "r²SCAN single point, with a search for lower electronic states, in the DFT code, 24 runs (107 to 157 atoms): 32 to 73 s each on one H100.", "PBEsol stresses of the perfect crystal, for its lattice, in the DFT code (1 atoms): 6 s on 16 vCPUs (AMD EPYC).", "PBEsol single point, with a search for lower electronic states, in the DFT code, 14 runs (107 to 157 atoms): 20 to 39 s each on one H100.", "RPBE stresses of the perfect crystal, for its lattice, in the DFT code (1 atoms): 5 s on 16 vCPUs (AMD EPYC).", "RPBE single point, with a search for lower electronic states, in the DFT code, 14 runs (107 to 157 atoms): 22 to 42 s each on one H100.", "PBEsol single point, with a search for lower electronic states, in the DFT code, 2 runs (108 to 156 atoms): 25 to 31 s each on one H200.", "RPBE single point, with a search for lower electronic states, in the DFT code, 2 runs (108 to 156 atoms): 25 to 37 s each on one H200.", "r²SCAN relaxations of forms, paths and saddles in the DFT code (108 atoms): 452 s on 16 vCPUs (Intel Xeon 6975P-C).", "r²SCAN relaxations of forms, paths and saddles in the DFT code, 5 runs (107 atoms): 897 to 2,401 s each on 8 vCPUs (AMD EPYC 9755)."]}